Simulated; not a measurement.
{"material": "amorphous SiO₂/largely crystalline HfO₂ with an oxide layer of 75% Zr and 25% Dy", "family": "dipole layers between amorphous silica and largely crystalline hafnia", "design": {"dopant": "Dy", "codopant": "Zr", "share": 75}, "added_cations_1e14_per_cm2": {"Dy": 1.81, "Zr": 5.44}, "method": "Learned potentials made this structure. NEP89 quenched the two films, and PET-MAD relaxed them, and then, with every mass set to 25 u, melted the middle of the stack at 5000 K, held it at 3200 K for 4.5 ps, cooled it to 1400 K in 9 ps and then to 100 K, and relaxed it. r²SCAN in our DFT code at 500 eV (PAW, Γ point, dipole correction) then relaxed it for up to 12 steps, towards 0.12 eV/Å. Atoms tagged 0 stayed where the potentials put them, and those tagged 2 moved as one body. The undoped stacks' and crystalline oxides' values were calculated beforehand in our DFT code, with the same PAW files. A threshold shift is the vacuum step of a blank, which is the same stack with a layer of HfO₂, less this stack's. The learned potential is poor for open 4f shells, so it melted Y in place of Dy, and only the DFT relaxation tells the two apart. There Dy is trivalent, with its 4f electrons held in the core, so their levels are left out of the gap.", "check_against_measurements": "This method missed its check: for six elements, differences between mean shifts were 0.32 V off, where 0.25 was allowed and predicting no change gives 0.44. That supports a large change's direction, and not its size. The other quantities are unchecked. Measured with Dy alone, in other stacks: about −0.25 V from a 1 nm cap, of which an unknown share reached the interface (Van Elshocht et al., Journal of Vacuum Science and Technology B 27, 209, 2009). No measured shift was compared for Zr.", "limits": "There is no silicon channel, gate metal or fixed charge, and the layer was put at the interface by hand. The potentials have no explicit long-range electrostatics. PET-MAD's energies favour large dipoles more than r²SCAN's do, so it probably exaggerates differences between layers. The slab's free faces can set its gap. The melt's height is fixed by an assumed volume for each oxide, which the added thickness mostly repeats.", "note": "This is one small glass. Its step scatters from glass to glass by 0.6 to 1.2 V, depending on the layer, so only the mean of many is a prediction. A state's shares are as our DFT code divides it among the atoms, and another division would give other shares.", "caution": "Some of these results are doubtful; see the notes after them.", "zero_of_the_shifts": "The blank only adds HfO₂ to HfO₂, which should shift nothing, yet its vacuum step lies 0.26 ± 0.05 V from that of the stack with no layer, for an unknown cause. So the zero of these shifts is unsure by about that much, and those from the blank were mostly more negative than the measured ones. This layer's mean shift is negative from the blank and positive from the stack with no layer, so the calculation doesn't show which way it moves a threshold.", "threshold_shift_of_all_cells_V": {"mean": -0.199, "standard_error": 0.063, "cells": 128, "mean_from_the_stack_with_no_layer": 0.065}, "r2SCAN": {"vacuum_step_hafnia_less_silica_eV": -1.13, "slab_gap_eV": 3.96, "highest_filled_state_shares": {"O": 0.95, "Si": 0.0, "Hf": 0.05, "Dy": 0.0, "Zr": 0.0}, "lowest_empty_state_shares": {"O": 0.37, "Si": 0.0, "Hf": 0.17, "Dy": 0.02, "Zr": 0.44}, "threshold_shift_V": -0.694, "largest_force_left_eV_per_angstrom": 0.118, "dopants": {"Dy": {"effective_coordination_number": 4.77, "oxygen_bond_angstrom": 2.236, "share_of_its_oxygens_on_Si": 0.6, "share_of_its_oxygens_on_Hf": 0.1}, "Zr": {"effective_coordination_number": 5.16, "oxygen_bond_angstrom": 2.071, "share_of_its_oxygens_on_Si": 0.21, "share_of_its_oxygens_on_Hf": 0.62}}, "Si_O_Si_bridges": 43, "oxygens_on_one_Si": 9, "O_O_bonds": 0}, "structure_from_the_learned_potentials": {"cell_angstrom": [10.5, 10.5, 29.0], "elements": "O Si O O O O O O Si Si O O O Si O O O Si O O Si O O O Si Si O Si Si Si Si O O O O O O Si Si O Si O Si O O O O O Si Si O O O Si O O O Si O O Si O Si O O Si Si O O O O O Hf O O O Hf O O O O O O O O O Hf O Hf O O O O O O O Hf O O O O O Hf O Hf O O O Hf O Hf Hf Hf O O O Hf O Hf Hf O O O Hf Hf O Hf O Hf O O Hf O O O Hf O Hf Hf Hf O Hf O O O O O Dy Zr O O O O Zr Zr Zr O O O O O Dy Zr O O Zr O", "tags": "11000011000111110101000110110001100010001001010111000100100101010110100021211122221122221212212211122111121222221212111121122122212211111212211111111111111111111111111", "positions_angstrom": [[0.24, 4.002, 11.95], [0.821, 1.083, 9.233], [7.84, 9.416, 5.628], [8.157, 5.403, 7.417], [1.144, 0.239, 5.875], [3.814, 4.537, 5.615], [6.976, 9.209, 10.44], [6.614, 0.984, 9.754], [5.002, 1.686, 6.15], [2.759, 5.348, 6.578], [5.724, 2.92, 5.404], [4.357, 4.577, 12.044], [4.414, 9.924, 9.82], [5.807, 1.551, 13.338], [9.536, 6.033, 12.541], [4.372, 7.185, 12.04], [7.448, 3.324, 8.926], [10.129, 5.291, 11.189], [1.737, 1.59, 7.997], [3.14, 9.697, 12.224], [8.158, 5.497, 5.79], [0.932, 2.723, 5.677], [3.029, 6.828, 5.996], [9.175, 4.909, 9.906], [0.951, 7.729, 10.653], [9.995, 9.21, 8.68], [10.089, 8.403, 10.044], [1.11, 2.703, 11.539], [6.322, 9.556, 6.194], [4.019, 7.942, 6.612], [8.679, 4.283, 8.468], [5.328, 5.803, 9.946], [0.845, 6.137, 10.527], [1.177, 5.092, 6.477], [6.14, 9.698, 7.812], [0.122, 8.522, 5.632], [1.148, 1.735, 12.787], [4.744, 5.787, 8.474], [5.435, 4.437, 5.859], [9.903, 0.354, 8.73], [5.216, 5.891, 11.596], [5.652, 0.36, 5.534], [0.051, 3.935, 6.254], [1.254, 1.292, 18.689], [9.838, 3.474, 7.649], [5.016, 3.046, 10.0], [8.956, 8.503, 7.668], [1.808, 0.173, 10.177], [3.017, 9.642, 10.613], [6.138, 2.4, 9.06], [4.578, 7.365, 8.049], [5.369, 8.294, 5.78], [9.338, 4.465, 5.301], [7.576, 10.182, 11.598], [8.583, 6.984, 5.39], [2.973, 9.179, 6.521], [0.283, 2.222, 10.211], [1.333, 9.26, 6.478], [5.412, 1.902, 7.695], [2.589, 3.027, 10.973], [9.041, 8.372, 6.046], [6.47, 0.211, 12.596], [1.845, 1.586, 6.377], [6.653, 5.798, 12.268], [5.596, 4.886, 7.421], [4.137, 3.145, 11.371], [5.965, 10.004, 9.388], [3.397, 1.702, 5.967], [2.404, 8.202, 10.136], [3.217, 5.222, 8.161], [0.969, 8.95, 8.035], [6.674, 5.241, 5.16], [6.434, 7.816, 23.413], [4.276, 9.599, 20.126], [10.39, 6.078, 23.787], [9.452, 3.848, 17.792], [8.902, 7.754, 19.122], [10.168, 9.224, 17.866], [2.332, 9.574, 23.834], [5.137, 9.566, 23.783], [2.651, 4.319, 22.01], [10.431, 4.33, 21.824], [2.641, 6.452, 17.103], [6.322, 2.571, 20.041], [2.333, 6.068, 23.828], [7.907, 0.82, 22.023], [6.433, 0.817, 23.41], [7.579, 9.57, 23.84], [10.122, 4.437, 19.69], [10.438, 0.821, 21.827], [6.904, 4.467, 18.527], [10.383, 2.581, 23.778], [2.657, 0.819, 22.019], [4.226, 4.046, 18.044], [5.188, 7.811, 21.825], [7.909, 7.824, 22.029], [6.276, 7.854, 16.333], [2.357, 6.315, 13.995], [9.591, 8.603, 14.63], [5.18, 4.316, 21.817], [2.327, 2.573, 23.829], [0.282, 5.93, 15.56], [5.091, 0.919, 19.715], [8.326, 7.417, 17.135], [0.59, 10.053, 19.443], [10.439, 7.835, 21.834], [1.685, 3.342, 16.527], [7.903, 4.325, 22.017], [3.771, 6.068, 22.3], [7.574, 2.57, 23.829], [9.021, 6.074, 22.313], [1.183, 4.322, 23.407], [2.624, 2.706, 18.344], [5.186, 0.812, 21.822], [3.942, 6.199, 19.966], [5.136, 6.062, 23.779], [5.098, 7.921, 19.296], [1.742, 8.776, 14.438], [5.747, 4.553, 16.659], [2.443, 5.181, 15.636], [5.132, 2.569, 23.776], [1.733, 8.431, 19.374], [3.795, 2.594, 20.144], [1.189, 7.824, 23.417], [1.184, 0.823, 23.412], [10.473, 6.273, 18.371], [3.772, 9.569, 22.306], [7.579, 6.067, 23.838], [9.017, 2.574, 22.304], [8.964, 6.011, 20.23], [10.389, 9.582, 23.798], [3.767, 2.57, 22.299], [4.09, 1.242, 17.9], [1.607, 4.398, 19.275], [6.984, 7.946, 19.468], [7.756, 2.458, 18.525], [9.307, 9.474, 20.175], [6.429, 4.318, 23.405], [1.984, 6.508, 18.877], [9.025, 9.574, 22.318], [2.658, 7.822, 22.022], [5.287, 4.267, 19.723], [9.112, 2.739, 20.094], [10.356, 0.708, 15.159], [6.88, 2.73, 13.459], [9.004, 1.295, 17.268], [9.297, 3.82, 15.211], [7.83, 4.627, 13.525], [9.174, 5.533, 16.612], [5.236, 0.991, 14.756], [4.279, 4.595, 15.367], [9.068, 10.313, 11.972], [5.039, 8.016, 14.832], [9.232, 9.827, 16.189], [3.51, 8.112, 13.562], [5.695, 0.626, 16.64], [0.812, 8.182, 12.188], [7.22, 9.766, 16.05], [6.467, 2.598, 16.777], [5.183, 9.073, 17.54], [5.478, 6.493, 17.579], [0.55, 10.277, 13.168], [10.266, 2.45, 16.181], [7.261, 5.564, 15.598], [6.699, 0.636, 18.548], [0.404, 7.235, 13.955], [4.565, 1.962, 12.378]]}, "structure_after_r2SCAN": {"cell_angstrom": [10.5, 10.5, 29.0], "elements": "O Si O O O O O O Si Si O O O Si O O O Si O O Si O O O Si Si O Si Si Si Si O O O O O O Si Si O Si O Si O O O O O Si Si O O O Si O O O Si O O Si O Si O O Si Si O O O O O Hf O O O Hf O O O O O O O O O Hf O Hf O O O O O O O Hf O O O O O Hf O Hf O O O Hf O Hf Hf Hf O O O Hf O Hf Hf O O O Hf Hf O Hf O Hf O O Hf O O O Hf O Hf Hf Hf O Hf O O O O O Dy Zr O O O O Zr Zr Zr O O O O O Dy Zr O O Zr O", "tags": "11000011000111110101000110110001100010001001010111000100100101010110100021211122221122221212212211122111121222221212111121122122212211111212211111111111111111111111111", "positions_angstrom": [[0.227, 4.022, 11.932], [0.81, 1.093, 9.228], [7.84, 9.416, 5.628], [8.157, 5.403, 7.417], [1.144, 0.239, 5.875], [3.814, 4.537, 5.615], [6.984, 9.204, 10.404], [6.596, 0.991, 9.756], [5.002, 1.686, 6.15], [2.759, 5.348, 6.578], [5.724, 2.92, 5.404], [4.351, 4.549, 12.024], [4.408, 9.929, 9.818], [5.693, 1.505, 13.244], [9.485, 6.05, 12.476], [4.239, 7.157, 11.962], [7.448, 3.324, 8.926], [10.121, 5.304, 11.161], [1.737, 1.59, 7.997], [3.089, 9.71, 12.208], [8.158, 5.497, 5.79], [0.932, 2.723, 5.677], [3.029, 6.828, 5.996], [9.162, 4.912, 9.896], [0.955, 7.724, 10.626], [9.995, 9.21, 8.68], [10.083, 8.398, 10.041], [1.094, 2.722, 11.516], [6.322, 9.556, 6.194], [4.019, 7.942, 6.612], [8.679, 4.283, 8.468], [5.333, 5.795, 9.94], [0.844, 6.133, 10.492], [1.177, 5.092, 6.477], [6.14, 9.698, 7.812], [0.122, 8.522, 5.632], [1.163, 1.774, 12.778], [4.744, 5.787, 8.474], [5.435, 4.437, 5.859], [9.903, 0.354, 8.73], [5.157, 5.899, 11.58], [5.652, 0.36, 5.534], [0.051, 3.935, 6.254], [1.018, 1.216, 18.51], [9.838, 3.474, 7.649], [4.998, 3.076, 9.948], [8.956, 8.503, 7.668], [1.798, 0.19, 10.171], [3.002, 9.651, 10.597], [6.133, 2.407, 9.05], [4.578, 7.365, 8.049], [5.369, 8.294, 5.78], [9.338, 4.465, 5.301], [7.562, 10.185, 11.563], [8.583, 6.984, 5.39], [2.973, 9.179, 6.521], [0.251, 2.223, 10.207], [1.333, 9.26, 6.478], [5.412, 1.902, 7.695], [2.548, 3.075, 10.903], [9.041, 8.372, 6.046], [6.438, 0.187, 12.549], [1.845, 1.586, 6.377], [6.583, 5.874, 12.282], [5.596, 4.886, 7.421], [4.099, 3.148, 11.301], [5.955, 10.008, 9.38], [3.397, 1.702, 5.967], [2.393, 8.219, 10.096], [3.217, 5.222, 8.161], [0.969, 8.95, 8.035], [6.674, 5.241, 5.16], [6.199, 7.744, 23.275], [4.043, 9.529, 19.989], [10.155, 6.005, 23.649], [9.226, 3.783, 17.667], [8.677, 7.688, 18.997], [9.948, 9.156, 17.728], [2.097, 9.502, 23.696], [4.902, 9.493, 23.645], [2.416, 4.246, 21.872], [10.196, 4.257, 21.685], [2.443, 6.361, 16.976], [6.074, 2.501, 19.895], [2.098, 5.996, 23.69], [7.672, 0.747, 21.884], [6.198, 0.745, 23.272], [7.344, 9.498, 23.702], [9.888, 4.364, 19.564], [10.202, 0.748, 21.688], [6.674, 4.403, 18.413], [10.148, 2.509, 23.639], [2.422, 0.746, 21.881], [4.007, 3.963, 17.894], [4.952, 7.738, 21.687], [7.674, 7.751, 21.891], [6.092, 7.803, 16.236], [2.19, 6.288, 13.91], [9.42, 8.58, 14.517], [4.945, 4.243, 21.679], [2.092, 2.501, 23.691], [0.102, 5.897, 15.454], [4.855, 0.849, 19.577], [8.116, 7.345, 17.007], [0.386, 9.966, 19.29], [10.204, 7.762, 21.696], [1.496, 3.281, 16.402], [7.668, 4.252, 21.879], [3.536, 5.996, 22.162], [7.339, 2.498, 23.69], [8.786, 6.001, 22.175], [0.948, 4.25, 23.268], [2.408, 2.629, 18.208], [4.951, 0.74, 21.684], [3.712, 6.121, 19.824], [4.901, 5.989, 23.641], [4.867, 7.857, 19.158], [1.614, 8.776, 14.425], [5.548, 4.496, 16.529], [2.254, 5.098, 15.505], [4.897, 2.496, 23.638], [1.514, 8.337, 19.219], [3.546, 2.523, 20.007], [0.954, 7.751, 23.279], [0.948, 0.75, 23.273], [10.254, 6.205, 18.232], [3.537, 9.497, 22.167], [7.344, 5.994, 23.7], [8.782, 2.502, 22.165], [8.731, 5.939, 20.088], [10.154, 9.509, 23.66], [3.532, 2.497, 22.161], [3.863, 1.17, 17.76], [1.371, 4.316, 19.14], [6.757, 7.903, 19.318], [7.516, 2.39, 18.396], [9.102, 9.404, 20.034], [6.194, 4.246, 23.267], [1.766, 6.408, 18.737], [8.79, 9.502, 22.179], [2.422, 7.749, 21.884], [5.046, 4.195, 19.584], [8.871, 2.673, 19.963], [10.198, 0.657, 15.058], [6.743, 2.704, 13.371], [8.772, 1.232, 17.126], [9.176, 3.766, 15.086], [7.747, 4.571, 13.428], [8.994, 5.475, 16.496], [5.062, 0.941, 14.626], [4.09, 4.554, 15.229], [9.054, 10.355, 11.922], [4.883, 7.947, 14.72], [9.015, 9.799, 16.073], [3.347, 8.062, 13.489], [5.471, 0.553, 16.52], [0.835, 8.177, 12.16], [7.008, 9.706, 15.937], [6.242, 2.533, 16.659], [4.956, 9.008, 17.41], [5.271, 6.423, 17.444], [0.523, 10.303, 13.124], [10.09, 2.383, 16.086], [7.101, 5.451, 15.472], [6.466, 0.564, 18.418], [0.259, 7.244, 13.906], [4.481, 1.899, 12.241]]}, "notes_on_the_results": {"known_limit": "Where our DFT code holds a lanthanide's 4f shell in the core, it uses pslibrary's PAW files with an added f projector. That projector was set by agreement with VASP, so a repeat in VASP isn't wholly independent. "}, "run_times": ["melt and quench of 2 cells with the learned potential PET-MAD, 64 runs (167 atoms): 2,020 to 5,222 s each on 4 vCPUs (AMD EPYC, Intel Xeon).", "r²SCAN relaxation in our DFT code, 128 runs (167 atoms): 122 to 805 s each on 16 vCPUs (AMD EPYC, Intel Xeon).", "HSE06 single point in our DFT code, 4 runs (167 atoms): 458 to 646 s each on 16 vCPUs (AMD EPYC)."]}